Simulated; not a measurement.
{"formula": "Y6Fe2Au", "space_group": "Immm", "property": "magnetic ground state among collinear orders", "method": {"name": "r²SCAN", "program": "dft", "known_error": "On metals of V to Ni other than oxides and halides in our tests, it told rightly whether a magnet has a net moment or is an antiferromagnet in 82 of 96, made strong magnets' net moments 14% too large on average, and gave moments to 13 of 22 that have no magnetic order. Its competing phases and elements may have used any of our builds. Put on one zero, their energies agreed within 0.13 meV per atom in nine of ten, but about one magnetic run in fifty ended in another state."}, "notes": ["The moments are spins alone, and a site's is that within a sphere whose radius is about 0.4 of its atom's shortest bond.", "A label such as Y1 counts that element's sites, in the structure's order.", "The values with spin–orbit coupling rest on a further run, with no atom moved and the spins started along c. All the others leave it out.", "r²SCAN puts the magnetic metals Cr, Fe and Co too low in energy beside many of their compounds, so one that has been made can seem unstable, most of all where that element is among its competing phases.", "Plain r²SCAN's moments in the antiferromagnetic metals that we tested were about right where the measured ones are large, but 1 to 2 μB too high where those are about 2 μB or less. Plain r²SCAN also gives moments, small or large, to many metals that have no magnetic order."], "caution": "Some of these results are doubtful; see the notes after them.", "structure": {"cell": {"a": 9.654, "b": 9.501, "c": 9.914}, "sites": [["Y", "8l", 0, 0.3042, 0.2448], ["Y", "8m", 0.2014, 0, 0.1806], ["Y", "8n", 0.2718, 0.319, 0], ["Fe", "4g", 0, 0.1219, 0], ["Fe", "4i", 0, 0, 0.3904], ["Au", "2b", 0, 0.5, 0.5], ["Au", "2d", 0.5, 0, 0.5]], "relaxed_in": "r²SCAN", "starting_structure": "a guess, made by putting other elements into a known structure and scaling its cell"}, "values": {"magnetic_order": "antiferromagnetic", "kind_of_order_is_decided_in_this_method": true, "net_moment_μB_per_formula_unit": 0.0, "site_moments_μB": {"Y1": [0.16, -0.16], "Y2": [0.22, -0.22], "Y3": [0.12, -0.12], "Fe1": [2.41, -2.41], "Fe2": [2.26, -2.26]}, "with_spin_orbit": {"sizes_of_spin_moments_μB": {"Y": {"from": 0.12, "to": 0.22}, "Fe": {"from": 2.26, "to": 2.41}}}, "without_it_on_the_same_k_points": {"sizes_of_spin_moments_μB": {"Y": {"from": 0.12, "to": 0.22}, "Fe": {"from": 2.27, "to": 2.41}}}, "list_of_orders": [{"order": "the ground state's order (spins opposed in none of the Fe2–Fe2 pairs at 2.20 Å, none of the Fe1–Fe2 pairs at 3.96 Å and all at 6.16 Å)", "energy_meV_per_magnetic_atom": -16.3}, {"order": "parallel spins", "energy_meV_per_magnetic_atom": 0}, {"order": "spins opposed in none of the Fe2–Fe2 pairs at 2.20 Å, none of the Fe1–Fe2 pairs at 3.96 Å and half at 6.16 Å", "energy_meV_per_magnetic_atom": 10.2}, {"order": "spins opposed in all of the Fe2–Fe2 pairs at 2.20 Å, none of the Fe1–Fe2 pairs at 3.96 Å and half at 6.16 Å", "energy_meV_per_magnetic_atom": 128}]}, "ground_state": {"method": "r²SCAN", "program": "dft", "energy_above_hull_meV_per_atom": 90}, "notes_on_the_results": {"notes": ["By their coarse meshes of k-points, the list's energies can be several meV off.", "Spins are parallel out to 4.04 Å, and opposed in all of the Fe1–Fe2 pairs at 6.11 Å and in none at 6.15 Å. The spins form alternating (100) layers, 4.8 Å apart.", "This is the lowest state found from 24 collinear starts. The list's distances and energies, per Fe, are from rougher runs with fewer k-points, on the structure relaxed from parallel spins. With the two compared states relaxed and with the full k-points, this state lies 28 meV per Fe below parallel spins. The list leaves out further states, from +48 up."]}}